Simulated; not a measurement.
{"formula": "InSbO4", "space_group": "I4_1md", "property": "refractive index and optical absorption", "method": {"name": "r²SCAN by independent particles, moved to HSE06's gap, without excitons, local fields, phonons or spin–orbit coupling", "program": "dft", "known_error": "In our tests on 54 crystals with direct gaps over 1.2 eV, it missed the refractive index measured below the gap by 3% on average, while Abbe numbers were about a quarter too high, and absorption near the edge was often only half the measured."}, "notes": ["If p, d or f levels of Sb form a band edge, spin–orbit coupling mixes them, which can brighten a weak or forbidden transition, though not one that parity forbids, and can shrink the spread between polarisations.", "The onsets share the error of HSE06's gap. In our tests on 31 oxides and halides of Zn, Cd, Ga, In, Ge, Sn or Sb, HSE06's gap was nearly always narrower than the measured one, by 0.55 eV on average.", "The remaining notes are on the crystal's structure and ground state.", "The gap of an oxide of Zn, Cd, In or tetravalent Sn in r²SCAN is often half the real one."], "values": {"refractive_index_at_long_wavelengths": 1.97, "electronic_permittivity": 3.89, "refractive_index_at_589_nm": 2.03, "refractive_index_at_589_nm_by_polarisation": {"across c": 2.01, "along c": 2.07}, "birefringence_at_long_wavelengths": 0.077, "birefringence_at_589_nm": 0.062, "abbe_number": null, "onset_of_direct_absorption_at_1_per_μm_eV": 2.75, "onset_above_band_gap_eV": 0.54, "onset_of_direct_absorption_at_10_per_μm_eV": 4.32, "direct_absorption_at_589_nm_per_μm": 0, "efficiency_of_an_ideal_solar_cell_0.5_μm_thick_by_direct_absorption_percent": 6.2}, "structure": {"cell": {"a": 6.745, "c": 6.471}, "sites": [["In", "4a", 0, 0, 0], ["Sb", "4a", 0, 0, 0.4865], ["O", "8b", 0, 0.1925, 0.2645], ["O", "8b", 0, 0.1928, 0.7264]], "relaxed_in": "r²SCAN", "starting_structure": "a calculated one from the Open Quantum Materials Database"}, "ground_state": {"method": "r²SCAN", "program": "dft", "energy_above_hull_meV_per_atom": 39, "magnetic_order": "none"}, "notes_on_the_results": {"notes": ["Every transition is moved up by 1.06 eV, which makes the least direct gap 2.21 eV, as in HSE06. That is also its band gap.", "The transition across r²SCAN's least direct gap, at Γ, is forbidden or nearly so: its Kane energy 2|p|²/m is under 0.01 eV. The first transition at that point whose mean Kane energy is 1 eV or more lies 0.51 eV higher.", "Direct absorption that is under 1 per μm, but can still matter in a thick piece, begins at the least direct gap of 2.21 eV.", "Some polarisation reaches 1 per μm at 2.73 eV, and at 3.25 eV all of them do, a spread of 0.52 eV. By axis, it is first reached at 2.73 eV across c and 3.25 eV along c.", "Up to 9 eV, the mean ε₂, smoothed by 0.1 eV, has a peak of 3.0 at 7.9 eV.", "The mean index rises by 0.0636 from 656 to 486 nm, for an Abbe number of 16.2, which doesn't count, since the crystal absorbs at or near those wavelengths.", "Sunlight (AM1.5G) offers 10.5 mA/cm² above the band gap of 2.21 eV, of which a film 500 nm thick on a mirror, with no reflection at its front, absorbs 3.6. With only the radiative loss of a perfect absorber with that gap, a film's efficiency would be 6.2%.", "The remaining notes are on the crystal's structure and ground state.", "The crystal lies 39 meV per atom above another structure of this formula, one from Alexandria in space group P2_1/c."]}, "run_times": {"this_property": ["HSE06 single point with band energies (12 atoms, 5×5×5 k-mesh, bands at 4 k-points): 25 s on 16 vCPUs (AMD EPYC).", "r²SCAN single point with independent-particle optics (12 atoms, 5×5×5 k-mesh, 86 bands, k·p interpolation between the k-points): 38 s on 4 vCPUs (AMD EPYC).", "r²SCAN single point with independent-particle optics (12 atoms, 5×5×5 k-mesh, 1 k-point for the optics, 16 empty bands): 10 s on 4 vCPUs (AMD EPYC).", "Together these used 9.9 vCPU-minutes."]}}